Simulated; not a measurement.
{"step": "Al(dmap)* → Al* + dmap*", "covered_by": "O*, 16 in the cell, or 10.9 a nm²", "abbreviations": {"dmap": "1-dimethylamino-2-propoxide, C5H12NO"}, "face": "θ-CuAl₂(001)", "about": "Part of a network of reactions for the thermal atomic layer deposition of CuAl2 on itself. The slab was cut from the crystal at rev-vdW-DF2's lattice (a = 6.044, c = 4.870 Å), and is 7.1 Å thick, with its lowest 55% of atoms held and Al outermost. In rev-vdW-DF2 it had the lowest surface energy of 29 endings of 9 low-index faces that aren't polar, each in its smallest cell, at chemical potentials midway between those of the film's equilibria with its two neighbouring solids. In rev-vdW-DF2's tests of this slab with Cl, CO and an adatom, a finer k-mesh than the energies' moved an energy of adsorption by up to 0.07 eV (5.8%), a wider cell (where the site was the same) by 0.02 eV (1.8%), and more held layers by 0.10 eV (8.0%), where the percentages are of those energies' mean size. The film is taken to be this form of the crystal, though it may grow in another, or be amorphous.", "method": "Plane-wave PAW DFT in our DFT code. rev-vdW-DF2 made the structures and vibrations, from starts that learned potentials proposed, and r²SCAN+rVV10, optB88-vdW and RPBE are single points on those structures. optB88-vdW is close kin to rev-vdW-DF2, so their agreement shows little. RPBE has no dispersion, so it binds large fragments too weakly, to the slab and to each other. A star marks what is adsorbed. Energies are electronic, with no zero-point energy unless they say so. PET-MAD ran with D3 dispersion. The slab is Al64Cu24, with its lowest 48 atoms held, in a cell of 1.46 nm² by 25 Å, with a dipole correction. Its k-mesh is 3×3 for structures and 3×3 for energies, which are extrapolated from a Gaussian smearing of 0.2 eV. Each energy had a search for lower electronic states. rev-vdW-DF2's also tested for a magnet, and the other methods have spin only where it found one. In a bond or a structure the slab's atoms are marked (s) and the layer's (l), and z is from the slab's highest atom under the layer alone. Atoms count as bonded within 1.22 times the sum of their covalent radii plus 0.1 Å, and hollows of different stacking aren't told apart. Wavenumbers are with the slab held still, so by the reduced mass the stretch of a bond to one of its atoms is too low, by up to about half where that atom is much the lighter. The layer is held still too, so the stretch of a heavy atom's bond to one of its light atoms can be several times too low. The layer's copies are spectators, and whatever the equation names is added to them. Every structure has that same count, which stay whole on the slab but are arranged anew, and its energy is taken against the layer alone, as its own search arranged it, which needn't be the lowest way. What is added can squeeze the spectators into the rest of a small cell, which can cost more than on a wide face at this coverage. Only a metal atom that is added, bare or in a complex, may bond to spectators, and not if one of its ligands is their like. Any other bond to one counts as another species, and so as another step. Whether such a layer would form, or last at a process's temperature, isn't tested here. Each reactant and product is at its lowest found, in a cell of its own with the whole layer.", "the_layer_alone_in_rev-vdW-DF2": {"copies_by_their_bonds": {"O to 3 Al": 11, "O to 2 Al": 4, "O to 2 Al and 1 Cu": 1}, "it_rebuilds_the_face": "It moves atoms of the slab by up to about 1.8 Å."}, "search": "The learned potential PET-MAD began 32 scans, tried tops in 128 further arrangements of the spectators, and refined the lowest.", "known_errors": ["Against 15 barriers of small molecules on Ru, Rh, Ir and NiAl, derived from measurements (three are those of functionals that match molecular beams, one of them RPBE), the mean absolute error was 0.41 eV (46% of the mean size) in rev-vdW-DF2, 0.50 (55%) in r²SCAN+rVV10, 0.35 (39%) in optB88-vdW and 0.16 (18%) in RPBE. On average rev-vdW-DF2 put the 7 from the gas 0.56 eV (77%) too low, the 5 splittings on the surface 0.29 eV (31%) too low and the 3 recombinations 0.28 eV (22%) too high. In rev-vdW-DF2, 29 differences between them of over 0.2 eV (0.87 on average) were 58% off, and 86% had the right sign. So rev-vdW-DF2 missed our pass mark (0.2 eV and 25%, with differences under 50% off and 85% right in sign). RPBE met it. Trends between faces are barely tested. No measured case had a halogen, a precursor or a large ligand, or was on Mo or a silicide.", "In all 26 whole reactions that were checked against tabulated enthalpies (of metal halides, carbonyls and RuO₄), all four methods put the way from the gaseous precursor to the film too far uphill, by a mean 1.6 to 1.9 eV a molecule (47% to 57% of the mean size). Their spread doesn't show this error, and how it's shared among the steps is unknown.", "That check is of clean faces. Among spectators only two values were checked, water's binding among O on Ru and CO's barrier to burning among O on Rh (with 0.44 of a layer, against the measured 0.5), and the mean absolute error was 0.18 eV (20% of the mean size) in rev-vdW-DF2, 0.33 (37%) in r²SCAN+rVV10, 0.18 (21%) in optB88-vdW and 0.27 (30%) in RPBE. These are too few for a pass.", "A lower arrangement may exist. A fragment that is no step's reactant has seldom had such a start.", "Of 161 random states and tops on covered faces, a search twice as long from another seed found one lower by over 0.1 eV for 29 (18%), by 1.12 eV at most, and only a higher one for 25. It found one for 1 of the 2 that had none.", "In 14 random cases with no spin in the narrower cells, VASP's r²SCAN+rVV10 gave the saddles' heights over their two ends within 0.008 eV of this program's on average (1.0% of their mean size), and 0.04 eV at worst."], "outcome": "Its barrier is unknown, which doesn't show that the step is slow. At the top that was found, a spectator had reacted or been pushed off, or an atom of the slab had left its site. That may mean that the layer leaves it no room or reacts with it, or only that the search failed.", "reaction_energy_eV": {"covered": {"rev-vdW-DF2": 0.05, "r²SCAN+rVV10": 0.04, "optB88-vdW": -0.09, "RPBE": 0.14, "range": "0.23 eV, of values near zero (0.14 eV without RPBE)", "signs": "differ"}, "clean": {"rev-vdW-DF2": -0.23, "r²SCAN+rVV10": -0.33, "optB88-vdW": -0.24, "RPBE": -0.02}}, "doubts": ["Some of these results are doubtful; see the notes after them."], "notes_on_the_results": {"doubts": ["Al(dmap)*, with the layer, moves an atom of the slab by about 1.75 Å, so it doesn't simply lie on the face as that was cut.", "Al*, with the layer, moves an atom of the slab by about 2.2 Å, so it doesn't simply lie on the face as that was cut.", "dmap*, with the layer, moves an atom of the slab by about 1.99 Å, so it doesn't simply lie on the face as that was cut."]}, "run_times": ["a search for a fragment's layers with the learned potential PET-MAD (120 atoms): 2,505 s on 16 vCPUs (AMD EPYC).", "anneals by molecular dynamics, and relaxations with a learned potential, and not DFT (104 atoms): 102 s on one shared H100.", "relaxations with a learned potential, and not DFT (104 atoms): 1 s on one shared H100.", "rev-vdW-DF2 relaxation of a slab in our DFT code, 4 runs (104 atoms): 111 to 135 s each on 16 vCPUs (AMD EPYC).", "rev-vdW-DF2 single point on a slab in our DFT code, with a search for lower electronic states, 4 runs (104 to 124 atoms): 48 to 773 s each on 16 vCPUs (AMD EPYC, Intel Xeon).", "a search for a fragment's poses with the learned potential PET-MAD (108 atoms): 907 s on 16 vCPUs (AMD EPYC).", "a search for a step's saddles with the learned potential PET-MAD, 2 runs (108 to 124 atoms): 2,778 to 4,614 s each on 16 vCPUs (AMD EPYC).", "a search for a fragment's poses among spectators with the learned potential PET-MAD (124 atoms): 1,659 s on 16 vCPUs (Intel Xeon).", "rev-vdW-DF2 search for a saddle and its ends in our DFT code, with the learned potential PET-MAD choosing the steps (124 atoms): 4,991 s on 16 vCPUs (Intel Xeon).", "r²SCAN+rVV10 single point on a slab in our DFT code, with a search for lower electronic states, 2 runs (104 to 124 atoms): 189 s each on 16 vCPUs (AMD EPYC).", "optB88-vdW single point on a slab in our DFT code, with a search for lower electronic states, 2 runs (104 to 124 atoms): 54 to 74 s each on 16 vCPUs (AMD EPYC).", "RPBE single point on a slab in our DFT code, with a search for lower electronic states, 2 runs (104 to 124 atoms): 38 to 233 s each on 16 vCPUs (AMD EPYC, Intel Xeon).", "rev-vdW-DF2 relaxation of a held top in our DFT code, with the learned potential PET-MAD choosing the steps (124 atoms): 484 s on 16 vCPUs (Intel Xeon).", "rev-vdW-DF2 force constants of an adsorbate by finite differences in our DFT code, 4 runs (124 atoms): 1,120 to 3,623 s each on 16 vCPUs (AMD EPYC, Intel Xeon)."]}